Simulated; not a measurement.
{"formula": "TiCo", "space_group": "Pm-3m", "property": "a structure, formation energy and energy above competing phases from up to four learned potentials", "method": {"name": "a look by learned potentials, starting from the crystal as relaxed in r²SCAN", "program": "UPET 0.3.1; MACE 0.3.16; ASE 3.30", "run_in": "the learned potential PET-OMATPES", "as_run": ["Learned potentials relaxed the crystal again, with its symmetry kept, so the structure and all values here come from their relaxations and not from DFT's. They give no moments and no gap. This is PET-OMATPES's structure."], "in_general": "Up to four learned potentials, and not DFT, relax the crystal, its elements and its likeliest competing phases: PET-MAD 1.6 and PET-OMATPES, which learned r²SCAN, and PET-OMat and MACE-MPA-0, which learned PBE. The first that suits it gives the values. None has dispersion or tells magnetic orders apart. For nine in ten dense, nonmagnetic crystals, volume was within 1% of r²SCAN's, and energy above competing phases within 25 meV per atom. ASE relaxes each structure, and our own scripts compare their energies. A gas is taken as a solid, with a fixed correction to r²SCAN's gas in the potentials that learned that functional.", "caveats": ["In our tests against r²SCAN, PET-OMATPES's formation energies were typically 0.1 eV too low for each Co (with a scatter of 0.1)."]}, "notes": ["potential | learned from | space group | volume (Å³ per atom) | formation energy (eV per atom) | height above the lowest mixture (meV per atom)", "In our tests against r²SCAN, PET-OMATPES's formation energies were typically 0.1 eV too low for each Co (with a scatter of 0.1).", "Fixed settings of the potentials' relaxations of a crystal and its competing phases, unless a run says otherwise: BFGS moves the atoms and the cell together, in steps of up to 0.15 Å, until the forces are under 0.003 eV/Å or ten energies in a row lie within 0.04 meV per atom. It stops after 300 steps, or fewer in a cell of over 20 atoms, and has then settled only if its energy moved by under 2 meV per atom in the last fifth of those steps."], "caution": "Some of these results are doubtful; see the notes after them.", "values": {"volume_in_a_learned_potential_at_its_own_relaxed_structure_in_Å³_per_atom": 13.32, "formation_energy_in_a_learned_potential_at_its_own_relaxed_structures_in_eV_per_atom": -0.421, "energy_above_competing_phases_in_a_learned_potential_at_its_own_relaxed_structures_in_meV_per_atom": -83}, "structure": {"cell": {"a": 2.988}, "sites": [["Ti", "1a", 0, 0, 0], ["Co", "1b", 0.5, 0.5, 0.5]], "relaxed_in": "r²SCAN", "starting_structure": "a calculated one from the Materials Project"}, "notes_on_the_results": {"notes": ["Learned potentials relaxed the crystal again, with its symmetry kept, so the structure and all values here come from their relaxations and not from DFT's. They give no moments and no gap. This is PET-OMATPES's structure.", "Relaxed TiCo: space group Pm-3m, 2 atoms in the primitive cell, 13.32 Å³ per atom, 6.66 g/cm³", "{\"group\": \"Pm-3m\", \"cell\": {\"a\": 2.987}, \"sites\": [[\"Ti\", \"1a\", 0, 0, 0], [\"Co\", \"1b\", 0.5, 0.5, 0.5]]}", "Neighbours: Ti has 8 Co at 2.59 Å and 6 Ti at 2.99 Å. Co has 8 Ti at 2.59 Å and 6 Co at 2.99 Å.", "PET-OMATPES | r²SCAN | Pm-3m | 13.32 | −0.421 | −83", "PET-OMat | PBE | Pm-3m | 13.26 | −0.396 | −45", "MACE-MPA-0 | PBE | Pm-3m | 13.27 | −0.385 | −42", "Each potential's energies are on its own scale. It relaxed the elements too, and the listed phases that were likeliest to compete: 5 compounds of other formulas. In PET-OMATPES the energy above these competing phases is −83 meV per atom, which is the height above the mixture.", "PET-MAD is left out, since it learned from calculations without spin. Given the above, the following numbers count as no result, and can be far off. PET-MAD gave a volume of 12.93 Å³ per atom, a formation energy of −0.521 eV per atom and a height of −30 meV per atom above the lowest mixture.", "In PET-OMATPES, the lowest mixture is 58% Ti₃Co₄ (structure by analogy, space group R-3) and 42% Ti₃Co₂ (from Alexandria, space group P4/mmm), by atoms. In PET-OMat, MACE-MPA-0 and PET-MAD, it is 64% Ti₃Co₄ (structure by analogy, space group R-3) and 36% Ti₅Co₃ (from OQMD, space group P4/mmm), by atoms.", "Relaxing the crystal took 2 steps in PET-OMATPES (from PET-OMat's result), 2 steps in PET-OMat and 2 steps in MACE-MPA-0."]}, "run_times": {"this_calculation": ["The learned potentials MACE-MPA-0, PET-MAD, PET-OMat and PET-OMATPES, relaxation in each, 10 runs: from 14 s to 41 s (both of those: 2 atoms) on 4 vCPUs (AMD EPYC), summing to 4.5 min."]}}